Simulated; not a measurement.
{"formula": "FrEuF3", "space_group": "Pm-3m", "property": "magnetic ordering temperature, exchange couplings and magnons", "method": {"name": "r²SCAN+U (U = 5.4 eV on Eu) linear response, with a classical Monte Carlo", "program": "The DFT code and UppASD 6.0.2"}, "notes": ["These values belong to the calculated collinear order, which may well not be the real one, and another order would have others.", "The spins are turned slightly, with all the electrons free to relax, and the energy is mapped on E = −Σ J e·e over pairs of unit vectors, so a positive J favours parallel spins.", "The magnons are from linear spin-wave theory without anisotropy.", "The Curie–Weiss temperature is much rougher than an ordering temperature, and can have the wrong sign where couplings compete.", "A coupling's neighbours are the number of such pairs that an atom of its first site has, on average.", "The values leave out spin–orbit coupling.", "The remaining notes are on the crystal's structure and ground state.", "Nearly all the compounds of Fr from which the hull is built are copies of like elements' compounds, so a missing competing phase is likelier than usual.", "r²SCAN can make the volume of a compound of divalent Eu 5% too small.", "r²SCAN can choose the wrong magnetic order in a metal."], "caution": "The crystal's structure or ground state is in some doubt; see the notes after the results.", "values": {"curie_temperature_K": 2.2, "mean_field_temperature_K": 3.0, "curie_weiss_temperature_K": 3.0, "model_keeps_the_order": true, "magnon_bandwidth_meV": 0.43, "spin_wave_stiffness_meV_Å2": 0.88, "exchange_stiffness_pJ_per_m": 0.02, "mean_spins_with_what_they_induce_μB": {"Eu": 7.0}, "chief_couplings": [{"pair": "Eu–Eu", "distance_Å": 4.8, "neighbours": 6, "J_meV": 0.12}]}, "structure": {"cell": {"a": 4.802}, "sites": [["Fr", "1a", 0, 0, 0], ["Eu", "1b", 0.5, 0.5, 0.5], ["F", "3c", 0, 0.5, 0.5]], "relaxed_in": "r²SCAN", "starting_structure": "a guess, made by putting other elements into another crystal's structure, with its cell estimated from like compounds, by learned potentials and a fit to DFT's volumes"}, "ground_state": {"method": "r²SCAN", "program": "dft", "energy_above_hull_meV_per_atom": 3, "magnetic_order": "ferromagnetic", "kind_of_order_is_decided_in_this_method": false}, "notes_on_the_results": {"notes": ["Europium's couplings are weak, so they can be sensitive to the PAW data, to the U, and to the orbitals on which that acts, which here are orthogonalised pseudo-atomic ones.", "In this calculation it is an insulator.", "All of one atom's couplings add up to: Eu +0.76 meV. The model fades them out between 7 and 14 Å, and each sum is of the faded ones, though the chief couplings are given whole.", "In the model this order is stable against every small turn, so no spiral, canting or other order lies lower.", "The response is on a k-mesh of 256 points, with a smearing of 0.05 eV.", "The remaining notes are on the crystal's structure and ground state.", "The magnetic order is undecided, since the lowest states are too close to rank with confidence.", "r²SCAN puts europium's filled 4f states too high, which often closes a gap, and then makes its magnetic order unreliable. In that functional the crystal's electrons nearly fill whole bands, so the real one may well be a semiconductor."]}, "run_times": {"this_property": ["r²SCAN+U single point (5 atoms, 128 k-points, spin-polarised, light settings): 18 s on 4 vCPUs (Intel Xeon).", "r²SCAN+U single point with exchange couplings (5 atoms, 256 k-points, spin-polarised): 3.8 min on 4 vCPUs (Intel Xeon).", "UppASD, classical Heisenberg Monte Carlo temperature scan with the model's ground state and spin waves (1 spin and 46 couplings per cell, supercells of some thousands of spins): 1.9 min on 2 vCPUs (AMD EPYC).", "Together these used 20 vCPU-minutes."]}}